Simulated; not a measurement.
{"property": "formation energy and charge levels of a defect in a 2D semiconductor or insulator", "host": "monolayer WS₂ (2H) under 4% biaxial tension", "formula": "WS2", "defect": "Ti on a site of W", "symbol": "Ti_W", "series": ["Atoms on a site of W, in monolayer WS₂ under 4% biaxial tension, with what is put in changing", "Ti_W in monolayer WS₂, with the biaxial strain changing"], "method": "Plane-wave PAW DFT in our DFT code, on a free-standing monolayer that repeats only in its plane, with no symmetry and no vibrations. r²SCAN+rVV10 made 56 rough relaxations in a cell of 48 sites at one k-point, from different sites, remade bonds, random moves and net spins, and from the lowest neutral shapes among 120 relaxations in a learned potential. The search had no starts from the learned potential PET-MAD. In 3,051 other cases its starts gave a neutral form over 0.1 eV (4% of a typical gap) below the other first starts' in 1.0%, and such a form of another defect in 2.4%. That test covered only neutral states. r²SCAN+rVV10 relaxed the lowest few at each charge in the main cell of 108 sites at Γ, and HSE06, which has no dispersion here, relaxed the lowest few of those, and each charge's shape at the next. r²SCAN+rVV10 also tried HSE06's lowest. rev-vdW-DF2 relaxed only r²SCAN+rVV10's lowest, or failing that HSE06's. Each of these three functionals has its own lattice, which is strained and held. Forces were brought under 0.025 eV/Å. The charges from −2 to +2 were tried. The screened hybrid is a single point on HSE06's structure. It is r²SCAN with a share of exact exchange that follows the sheet's calculated screening, from 6% at short range to 100% at long range. Spin–orbit coupling is only in the values that name it, which are single points with any moment along the normal. Each listed charge's lowest state in the main cell was tested by our DFT code's search for lower electronic states. A charged cell is corrected to a lone defect by our own form of the dielectric-slab correction (after Komsa and others, Phys. Rev. X 4, 031044), with r²SCAN+rVV10's static polarisabilities and the far atoms' potentials.", "lab_check_and_known_error": "This kind missed its lab check for levels, sites and ionisation energies, and passed it for the type of doping. The levels were measured by tunnelling in Mo and W dichalcogenides on substrates, while these sheets are free, and are themselves uncertain by 0.1 to 0.35 eV. With spin–orbit shifts added, HSE06's one-electron levels missed 21 measured depths by 0.30 eV on average (14% of the gap, against a mark of 10%), mostly by being shallower, and ordered 87% of clearly different pairs rightly. Its charge transition levels missed 12 by 0.29 eV (15%), the screened hybrid's by 0.27 (14%), and both ordered only 55% rightly. HSE06 had the measured type of doping in 24 of 26 cases, and the site, shape or spin in 10 of 14, some of them measured on thicker crystals, and two hosts' ionisation energies missed by 3% on average. Before doubtful measurements were set aside those were 25 of 29, 10 of 15 and, for three hosts, 6%. No formation energy was checked against a measurement. In r²SCAN+rVV10, and mostly in Mo and W dichalcogenides, a cell about twice as large moved formation energies and levels by 0.02 eV on average (under 1% of the mean energy or gap), though a shallow carrier's can move by 0.2. In that functional VASP repeated 49 formation energies to 0.02 eV on average (0.7% of their mean size), and 99 levels to under 0.01 eV (0.3% of the gap). In 59 cases from across this kind, a search with three times the starts found an HSE06 state that was over 0.1 eV lower (4% of a typical gap) at 10 of 195 charges, by up to 0.85 eV, though at none in a Mo or W dichalcogenide.", "definitions": "A defect counts as named while its guests stay near their sites and no other atom leaves its own by most of a bond. Other defects of the same atoms, such as swaps, weren't searched in full. Charge transition levels are thermodynamic, between the lowest shapes and spins found at each charge, and include the weakly screened energy of charging a sheet in vacuum. Of the band gaps, only the screened hybrid's and G₀W₀'s have that energy too, so a level just beyond another method's edge (a negative depth) can be inside a free sheet's gap. The screened hybrid's depths can be a few tenths of an eV too large, as its gap is mostly wider than G₀W₀'s and lacks spin–orbit coupling. A substrate or a dielectric would narrow the gap, and make donors and acceptors shallower. A carrier spreads over the cell if its mean weight on the outer half of the atoms is over 60% of that on all. A charge that is only such a carrier isn't counted, and a method that doesn't hold a charge has no value for its levels. A defect that is positive at mid-gap acts as a donor, and one that is negative as an acceptor, while a neutral one may still be a deep trap. There two charges are given where a level lies within 0.1 eV, and a neutral defect's spread carrier counts as given up. The screening length is 2π times the in-plane polarisability. One-electron levels are Kohn–Sham eigenvalues above that method's valence band, aligned by the far atoms with no charge correction. They're among the ten bands on either side of the last filled one, less those that spread over the cell. Without spin or spin–orbit coupling each holds two electrons. HSE06's solid reservoirs have r²SCAN+rVV10's cells, which are scaled to its own minimum unless they hold layers, chains or molecules. In a limit that is rich in one of the host's elements, the monolayer sets the other's, and no further compound is considered. A method in which the monolayer is unstable against its elements has no such limits. Heights count from the bent sheet, and nearest atoms are in Å from the defect's middle, with z along the normal. Moments are Hirshfeld's. A small v is a vacancy.", "notes": ["At the charge +2, r²SCAN+rVV10 didn't hold a further hole at the defect.", "At the charge +1, r²SCAN+rVV10 didn't hold a further hole at the defect."], "host_values": {"lattice_constants_Å": {"HSE06": [3.285], "r²SCAN+rVV10": [3.297], "rev-vdW-DF2": [3.3]}, "bonds_in_HSE06_Å": {"W–S": [2.43]}, "band_gap_eV": {"HSE06": 1.38, "screened hybrid": 1.91, "r²SCAN+rVV10": 1.02, "rev-vdW-DF2": 1.01, "r²SCAN+rVV10 with spin–orbit coupling": 0.99}, "valence_band_from_the_vacuum_eV": {"HSE06": -5.89, "screened hybrid": -6.17, "r²SCAN+rVV10": -5.69, "rev-vdW-DF2": -5.74, "r²SCAN+rVV10 with spin–orbit coupling": -5.67}, "static_screening_length_in_r²SCAN+rVV10_Å": 41.2, "formation_energy_eV_per_formula_unit": {"HSE06": -2.58, "r²SCAN+rVV10": -2.39, "rev-vdW-DF2": -2.34}}, "formation_energy_when_neutral_eV": {"from hcp Ti and bcc W": {"HSE06": -1.03, "r²SCAN+rVV10": -1.35, "rev-vdW-DF2": -1.1}, "on the two limits": "They are lower bounds, since a guest's own compounds with the host's elements may form first, which can raise them by several eV.", "W-rich, with Ti from hcp Ti": {"HSE06": -1.03, "r²SCAN+rVV10": -1.35, "rev-vdW-DF2": -1.1}, "S-rich, with Ti from hcp Ti": {"HSE06": -3.62, "r²SCAN+rVV10": -3.74, "rev-vdW-DF2": -3.45}}, "charge_with_the_Fermi_level_at_mid_gap": {"HSE06": "0 or -1", "screened hybrid": "0 or -1", "r²SCAN+rVV10": "0 or -1", "rev-vdW-DF2": "0 or -1"}, "charges_stable_within_the_gap": {"HSE06": [0, -1], "screened hybrid": [0, -1]}, "charge_transition_levels": [{"transition": "(0/-1)", "from_the_vacuum_eV": {"HSE06": -5.22, "screened hybrid": -5.21, "r²SCAN+rVV10": -5.12, "rev-vdW-DF2": -5.16, "r²SCAN+rVV10 with spin–orbit coupling": -5.11}, "above_the_valence_band_eV": {"HSE06": 0.67, "screened hybrid": 0.96, "r²SCAN+rVV10": 0.57, "rev-vdW-DF2": 0.58, "r²SCAN+rVV10 with spin–orbit coupling": 0.57}, "below_the_conduction_band_eV": {"HSE06": 0.71, "screened hybrid": 0.95, "r²SCAN+rVV10": 0.44, "rev-vdW-DF2": 0.43, "r²SCAN+rVV10 with spin–orbit coupling": 0.42}}, {"transition": "(-1/-2)", "from_the_vacuum_eV": {"HSE06": -4.21, "screened hybrid": -4.2, "r²SCAN+rVV10": -4.16, "rev-vdW-DF2": -4.22, "r²SCAN+rVV10 with spin–orbit coupling": -4.16}, "above_the_valence_band_eV": {"HSE06": 1.68, "screened hybrid": 1.96, "r²SCAN+rVV10": 1.53, "rev-vdW-DF2": 1.51, "r²SCAN+rVV10 with spin–orbit coupling": 1.52}, "below_the_conduction_band_eV": {"HSE06": -0.3, "screened hybrid": -0.06, "r²SCAN+rVV10": -0.51, "rev-vdW-DF2": -0.51, "r²SCAN+rVV10 with spin–orbit coupling": -0.53}}], "agreement_of_the_methods": "HSE06, r²SCAN+rVV10 and rev-vdW-DF2 agree on the sign of the formation energy from the elements, and span 0.32 eV, or 24% of the largest. HSE06, screened hybrid, r²SCAN+rVV10 and rev-vdW-DF2 agree on its charge at mid-gap, though a level lies close to there. From the vacuum, the 4 functionals' (0/-1) levels span 0.10 eV, or 7% of HSE06's gap. From the vacuum, the 4 functionals' (-1/-2) levels span 0.06 eV, or 4% of HSE06's gap.", "states": [{"charge": 0, "method": "HSE06", "net_spin_μB": 0, "structure": "One Ti lies on a site of W, with 6 S at 2.46 Å and 6 W at 3.33 Å.", "Bader_charges_e": ["Ti +1.74"], "one_electron_levels_in_the_gap_eV": {"HSE06": ["0.46: empty, 50% on W, 37% on S, 12% on Ti"], "r²SCAN+rVV10 with spin–orbit coupling": ["0.23 (×2): empty"]}, "nearest_atoms": ["Ti 0.00 0.00 0.00", "S 0.00 1.96 -1.49", "S 1.70 -0.98 1.49", "S 1.69 -0.98 -1.49", "S -1.70 -0.98 -1.49", "S 0.00 1.96 1.49", "S -1.70 -0.98 1.49", "W 1.68 -2.87 0.00", "W 3.33 -0.02 0.00", "W 1.64 2.89 0.00", "W -1.69 -2.87 0.00", "W -1.64 2.90 0.00", "W -3.33 -0.03 0.00"], "next_states_found": [{"higher_by_eV": {"HSE06": 0.23}, "net_spin_μB": 2, "structure": "One Ti lies on a site of W, with 6 S at 2.45 (×4) and 2.47 (×2) Å and 6 W at 3.28 (×2), 3.34 (×2) and 3.38 (×2) Å."}]}, {"charge": -1, "method": "HSE06", "net_spin_μB": 1, "structure": "One Ti lies on a site of W, with 6 S at 2.46 Å and 6 W at 3.32 Å.", "largest_moments_μB": ["Ti 0.16", "W 0.10", "W 0.10", "W 0.10", "W 0.10", "W 0.10", "W 0.10"], "Bader_charges_e": ["Ti +1.73"], "one_electron_levels_in_the_gap_eV": {"HSE06": ["0.18: up, filled, 51% on W, 38% on S, 11% on Ti", "0.74: down, empty, 52% on W, 37% on S, 11% on Ti"], "r²SCAN+rVV10 with spin–orbit coupling": ["0.00: filled", "0.20: filled", "0.43: empty"]}, "charge_correction_eV": 0.73, "nearest_atoms": ["Ti 0.00 0.00 0.00", "S 1.68 -0.97 1.50", "S 1.68 -0.97 -1.50", "S 0.00 1.95 1.50", "S 0.00 1.95 -1.50", "S -1.69 -0.97 1.50", "S -1.69 -0.97 -1.50", "W 1.67 -2.87 0.00", "W 3.32 -0.01 0.00", "W 1.65 2.88 0.00", "W -1.67 -2.87 0.00", "W -1.65 2.88 0.00", "W -3.32 -0.02 0.00"]}, {"charge": -2, "method": "HSE06", "net_spin_μB": 0, "structure": "One Ti lies on a site of W, with 6 S at 2.45 Å and 6 W at 3.31 Å.", "Bader_charges_e": ["Ti +1.73"], "one_electron_levels_in_the_gap_eV": {"HSE06": ["0.45: filled, 51% on W, 37% on S, 12% on Ti"], "r²SCAN+rVV10 with spin–orbit coupling": ["0.08 (×2): filled", "0.43 (×2): filled"]}, "charge_correction_eV": 2.94, "nearest_atoms": ["Ti 0.00 0.00 0.00", "S 0.00 1.92 -1.51", "S 1.66 -0.96 1.51", "S -1.67 -0.96 -1.51", "S 0.00 1.92 1.51", "S 1.66 -0.96 -1.51", "S -1.67 -0.96 1.51", "W 1.66 -2.87 0.00", "W -1.65 2.87 0.00", "W 3.31 0.00 0.00", "W 1.65 2.87 0.00", "W -3.31 0.00 0.00", "W -1.66 -2.87 0.00"]}], "run_times": ["r²SCAN+rVV10 single point in our DFT code (48 atoms): 14 s on 4 vCPUs (AMD EPYC).", "r²SCAN+rVV10 rough relaxations of the search, up to eight in turn, in our DFT code, 14 runs (48 atoms): 47 to 1,211 s each on 4 vCPUs (AMD EPYC, AMD EPYC 9755, Intel Xeon).", "relaxations with a learned potential, and not DFT (48 atoms): 5 s on one shared H100.", "r²SCAN+rVV10 single point in our DFT code, 5 runs (108 atoms): 31 to 150 s each on 16 vCPUs (AMD EPYC, AMD EPYC 9755, Intel Xeon).", "r²SCAN+rVV10 relaxation in our DFT code, 6 runs (108 atoms): 76 to 279 s each on 16 vCPUs (AMD EPYC 9755, Intel Xeon Platinum 8488C).", "HSE06 single point in our DFT code (108 atoms): 100 s on 16 vCPUs (AMD EPYC).", "HSE06 relaxation in our DFT code, 5 runs (108 atoms): 11 to 22 s each on one H100.", "HSE06 search for a lower electronic state in our DFT code, 3 runs (108 atoms): 34 to 54 s each on one H100.", "r²SCAN+rVV10 search for a lower electronic state in our DFT code, 3 runs (108 atoms): 382 to 576 s each on 16 vCPUs (AMD EPYC 9755).", "screened hybrid single point in our DFT code (108 atoms): 735 s on 16 vCPUs (AMD EPYC).", "screened hybrid single point with a search for a lower electronic state in our DFT code, 3 runs (108 atoms): 35 to 85 s each on one H100.", "rev-vdW-DF2 single point in our DFT code (108 atoms): 43 s on 16 vCPUs (Intel Xeon).", "rev-vdW-DF2 relaxation with a search for a lower electronic state in our DFT code, 3 runs (108 atoms): 84 to 259 s each on 16 vCPUs (AMD EPYC 9755).", "r²SCAN+rVV10 spin–orbit single point in our DFT code (108 atoms): 14 s on one H100.", "r²SCAN+rVV10 spin–orbit single point with a search for a lower electronic state in our DFT code, 3 runs (108 atoms): 18 to 31 s each on one H100."]}